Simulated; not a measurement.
{"formula": "SrLa2SnO6", "space_group": "R3", "property": "electric field gradients and quadrupole couplings", "method": {"name": "r²SCAN", "program": "dft", "known_error": "In our tests on 74 crystals, 83 quadrupole couplings of various elements lay typically 10% from the measured ones, and within 25% four times in five, though small ones can be far off."}, "notes": ["The gradients are for atoms at rest. Vzz is the tensor's principal value of largest size. A coupling is the size of eQVzz/h, for the isotope's tabulated quadrupole moment Q (Stone, IAEA, INDC(NDS)-0833, 2021). A site's number counts its element's sites in the structure's order.", "Spin–orbit coupling is left out, which can move the gradients at and beside Sn. In our tests it moved some heavy elements' by next to nothing, and Bi's in Bi₂Se₃ by over half.", "The remaining notes are on the crystal's structure and ground state.", "The gap in r²SCAN is typically 20 to 30% too narrow, by our tests."], "structure": {"cell": {"a": 6.012, "c": 15.074}, "sites": [["Sr", "3a", 0, 0, 0], ["La", "3a", 0, 0, 0.23], ["La", "3a", 0, 0, 0.7304], ["Sn", "3a", 0, 0, 0.5096], ["O", "9b", 0.0113, 0.7377, 0.6], ["O", "9b", 0.0568, 0.3443, 0.1094]], "relaxed_in": "r²SCAN", "starting_structure": "a calculated one from the Alexandria database"}, "values": {"sites": {"Sr": {"Vzz_1e21_V_per_m2": 5.11, "asymmetry": 0.0, "isotope": "87Sr", "quadrupole_coupling_size_MHz": 37.7, "highest_NQR_line_MHz": 6.28}, "La1": {"Vzz_1e21_V_per_m2": 22.7, "asymmetry": 0.0, "Vzz_axis": "along c", "isotope": "139La", "quadrupole_coupling_size_MHz": 113, "highest_NQR_line_MHz": 24.3}, "La2": {"Vzz_1e21_V_per_m2": 10.7, "asymmetry": 0.0, "Vzz_axis": "along c", "isotope": "139La", "quadrupole_coupling_size_MHz": 53.3, "highest_NQR_line_MHz": 11.4}, "Sn": {"Vzz_1e21_V_per_m2": 1.25, "asymmetry": 0.0}, "O1": {"Vzz_1e21_V_per_m2": 3.9, "asymmetry": 0.71, "isotope": "17O", "quadrupole_coupling_size_MHz": 2.41, "highest_NQR_line_MHz": 0.67}, "O2": {"Vzz_1e21_V_per_m2": 5.5, "asymmetry": 0.26, "isotope": "17O", "quadrupole_coupling_size_MHz": 3.41, "highest_NQR_line_MHz": 1.01}}}, "ground_state": {"method": "r²SCAN", "program": "dft", "energy_above_hull_meV_per_atom": 75, "magnetic_order": "none"}, "run_times": {"this_property": ["r²SCAN single point with electric field gradients (10 atoms, 6×6×6 k-mesh): 14 s on 4 vCPUs (AMD EPYC)."]}}